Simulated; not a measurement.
{"formula": "SrI2·H2O", "space_group": "Pnma", "property": "orbital make-up of the electronic states", "method": {"name": "r²SCAN, with Löwdin's projections of the states", "program": "our DFT code", "known_error": "In our tests on 61 crystals, our DFT code and VASP agreed within 0.05 eV on a centre and 1 point on a share nine times in ten, but another choice of orbitals often changes a share by 10 to 60% of itself, and typically moves a centre by 0.1 eV, or by 0.3 for an early metal's d and 0.7 for a metal's p."}, "notes": ["Our DFT code projects the states on free atoms' orbitals, made orthogonal by Löwdin's method, and our own script averages over energy, so counts and shares are approximate.", "A shell's centre is the mean energy of the middle 80% of its filled states, over all its element's atoms, and its marks are the means around their 10% and 90% points. Its count includes its share of the bonds, so a formally empty shell has one too.", "What a shell has below the lowest energy that is counted, as in the 2s bands of N, O and F, is left out, so its count can be short.", "Energies are from the valence-band top, and states are counted down to −12 eV. A shell may have gaps between its marks, so its centre is a mean and needn't be a level. Weight in a distant band can pull a mark far out, and the centre too.", "The shares of the highest filled and the lowest empty state are means over any states that are degenerate with them. Those within 0.3 eV can differ, since a flatter band nearby can outweigh that state.", "The empty d shell of Sr is projected on for the shares, and not for the counts.", "The d shell of Sr is wide enough to take in part of the neighbours' states, so its weight in the filled states can be too high.", "These states are calculated without spin–orbit coupling, which would split I 5p.", "The remaining notes are on the crystal's structure and ground state.", "The gap in r²SCAN is typically 20 to 30% too narrow, by our tests.", "With spin–orbit coupling a gap in r²SCAN is usually too narrow, so it needn't be nearer the real one than the gap without."], "caution": "Some of these results are doubtful; see the notes after them.", "structure": {"cell": {"a": 13.261, "b": 4.487, "c": 9.598}, "sites": [["Sr", "4c", 0.2171, 0.25, 0.1235], ["O", "4c", 0.1721, 0.25, 0.6223], ["H", "4c", 0.1244, 0.25, 0.6993], ["H", "4c", 0.1301, 0.25, 0.5391], ["I", "4c", 0.3917, 0.25, 0.847], ["I", "4c", 0.3851, 0.25, 0.3987]], "relaxed_in": "r²SCAN", "starting_structure": "a calculated one from the Materials Project"}, "values": {"filled_shells": {"O 2p": {"electrons_per_atom": 5.0, "centre_eV": -5.88, "lower_mark_eV": -9.0, "upper_mark_eV": -3.7}, "H 1s": {"electrons_per_atom": 0.4, "centre_eV": -8.51, "lower_mark_eV": -9.5, "upper_mark_eV": -4.5}, "I 5p": {"electrons_per_atom": 5.7, "centre_eV": -1.14, "lower_mark_eV": -2.0, "upper_mark_eV": -0.4}}, "shares_within_0.3_eV_of_the_valence_band_top_percent": {"I 5p": 96, "Sr 4d": 3, "O 2p": 1, "the rest": 1}, "shares_within_0.3_eV_of_the_conduction_band_bottom_percent": {"Sr 4d": 42, "H 1s": 11, "I 5p": 1, "O 2p": 1, "the rest": 45}, "shares_of_the_highest_filled_state_percent": {"I 5p": 96, "Sr 4d": 2, "O 2p": 1, "the rest": 1}, "shares_of_the_lowest_empty_state_percent": {"H 1s": 11, "Sr 4d": 3, "O 2p": 1, "I 5p": 1, "the rest": 84}}, "ground_state": {"method": "r²SCAN", "program": "our DFT code", "energy_above_hull_meV_per_atom": 0, "magnetic_order": "none"}, "notes_on_the_results": {"notes": ["The rest of the states lies in shells that aren't named, such as most elements' outer s, or in no orbital, as between the atoms. At the conduction-band bottom it is so large that the named shells are a poor description. Most metals' empty p shells aren't projected on, so their neighbours' counts and shares take in part of that weight."]}, "run_times": {"this_property": ["Our DFT code, r²SCAN single point with density of states, 2 runs (24 atoms, 54 k-points, 390-point k-mesh for the density of states): 45 to 57 s each on 16 vCPUs (AMD EPYC).", "Of these, the runs added for the analysis of the shells (methods run: r²SCAN) used 15 vCPU-minutes.", "Of these, the runs added for the analysis of the band edges (methods run: r²SCAN) used 12 vCPU-minutes.", "A calculation may also rest on runs that weren't added for it."]}}